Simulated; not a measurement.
{"step": "Hf(CpH)(NH2)Cl2* → Hf(CpH)(NH2)Cl* + Cl*", "abbreviations": {"CpH": "cyclopentadiene, C5H6"}, "face": "HfN(100)", "about": "Part of a network of reactions for the thermal atomic layer deposition of HfN on itself. The slab was cut from the crystal at rev-vdW-DF2's lattice (a = 4.529 Å), and is 6.9 Å thick, with its lowest 50% of atoms held and Hf and N outermost. In rev-vdW-DF2 it had the lowest surface energy of 6 endings with the film's own formula, of 6 low-index faces that aren't polar, each in its smallest cell. In rev-vdW-DF2's tests of this slab with Cl, CO and an adatom, a finer k-mesh than the energies' moved an energy of adsorption by up to 0.02 eV (1.1%), a wider cell (where the site was the same) by 0.01 eV (0.6%), and more held layers by 0.07 eV (3.0%), where the percentages are of those energies' mean size. Its low work function can bring the program's warning of density in the vacuum, but 7.5 Å more vacuum moved the energies of NH₃, NH₂ and Br by at most 0.001 eV (0.1% of their binding). Vibrations are taken on a rigid slab, so by the reduced mass the stretch of a bond to one of its N, other than H's, can be a quarter or more too low.", "method": "Plane-wave PAW DFT in our DFT code. rev-vdW-DF2 made the structures and vibrations, from starts that learned potentials proposed, and r²SCAN+rVV10, optB88-vdW and RPBE are single points on those structures. optB88-vdW is close kin to rev-vdW-DF2, so their agreement shows little, and RPBE has no dispersion, so it binds large fragments too weakly. A star marks what is adsorbed. Each fragment is alone in its cell on a clean face, where a film that grows is crowded and rough. Energies are electronic, with no zero-point energy unless they say so. The slab is Hf40N40, with its lowest 40 atoms held, in a cell of 1.03 nm² by 25 Å, with a dipole correction. Its k-mesh is 2×2 shifted for structures and 3×3 for energies, which are extrapolated from a Gaussian smearing of 0.2 eV. Each energy had a search for lower electronic states. rev-vdW-DF2's also tested for a magnet, and the other methods have spin only where it found one. Wavenumbers are with the slab held still, so by the reduced mass the stretch of a bond to one of its atoms is too low, by up to about half where that atom is much the lighter. Reactants and products are each at their lowest found, and apart, from runs that aren't among those timed here. Atoms count as bonded within 1.22 times the sum of their covalent radii plus 0.1 Å, and hollows of different stacking aren't told apart.", "search": "The learned potential PET-MAD began 18 scans and 40 guesses with the bonds half made, and refined the lowest, which it also tried at 24 other places. Another learned potential climbed from 32 copies of the lowest tops. DFT tried 3 of the lowest paths, and a lower one may exist. Moves between sites and conformers are taken to be faster than the step. One calculator jumped between all these structures, which is the likely cause of any warning on its trajectory's energy.", "known_errors": ["Against 15 barriers of small molecules on Ru, Rh, Ir and NiAl, derived from measurements (three are those of functionals that match molecular beams, one of them RPBE), the mean absolute error was 0.41 eV (46% of the mean size) in rev-vdW-DF2, 0.50 (55%) in r²SCAN+rVV10, 0.35 (39%) in optB88-vdW and 0.16 (18%) in RPBE. On average rev-vdW-DF2 put the 7 from the gas 0.56 eV (77%) too low, the 5 splittings on the surface 0.29 eV (31%) too low and the 3 recombinations 0.28 eV (22%) too high. In rev-vdW-DF2, 29 differences between them of over 0.2 eV (0.87 on average) were 58% off, and 86% had the right sign. So rev-vdW-DF2 missed our pass mark (0.2 eV and 25%, with differences under 50% off and 85% right in sign). RPBE met it. Trends between faces are barely tested. No measured case had a halogen, a precursor or a large ligand, or was on Mo or a silicide.", "In all 26 whole reactions that were checked against tabulated enthalpies (of metal halides, carbonyls and RuO₄), all four methods put the way from the gaseous precursor to the film too far uphill, by a mean 1.6 to 1.9 eV a molecule (47% to 57% of the mean size). Their spread doesn't show this error, and how it's shared among the steps is unknown.", "A random 162 steps were searched again on PET-MAD alone, about three times as hard and from another seed. In rev-vdW-DF2 its top was over 0.1 eV lower (about 14% of a typical barrier) in 24, and that much higher in 11. Only 10 of the lower ones were converged saddles that lead to the products, and those were at most 0.5 eV lower.", "As a test of the program alone, VASP made r²SCAN+rVV10 single points on the same structures for 1099 steps of smaller fragments without spin. Its barriers differed from our DFT code's by a mean 0.004 eV (0.6% of their mean size), and by at most 0.03."], "outcome": "The top is a saddle that was converged on DFT's forces, with a negative curvature along its mode. DFT relaxations from its two sides gave the structures before and after it. Those could stop at 0.05 eV/Å, so either may be a shelf and no true minimum.", "top_above_the_reactants_eV": {"rev-vdW-DF2": 0.31, "r²SCAN+rVV10": 0.3, "optB88-vdW": 0.28, "RPBE": 0.27, "range": "0.04 eV, 14% of their mean size (0.03 eV without RPBE)"}, "reaction_energy_eV": {"rev-vdW-DF2": 0.08, "r²SCAN+rVV10": 0.02, "optB88-vdW": 0.06, "RPBE": -0.19, "range": "0.27 eV, of values near zero (0.06 eV without RPBE)", "signs": "differ, but only by RPBE's"}, "rates": {"about": "By transition-state theory, at kT/h over the highest in free energy of the top and the two sides, with no tunnelling, diffusion or count of equivalent paths. Where two fragments meet, a constant is per site, and is to be multiplied by both coverages. The adsorbate's atoms vibrate harmonically on a rigid slab, with imaginary modes and those under 50 cm⁻¹ raised to that, which understates the entropy of what is loosely bound.", "°C": [200, 300, 400], "forward": {"rev-vdW-DF2_zero_point_change_to_the_top_eV": -0.04, "rev-vdW-DF2_prefactor_over_the_top_at_300_°C_per_s": "5.8e+12", "log10_rate_constant_per_s": {"rev-vdW-DF2": [9.9, 10.4, 10.8], "r²SCAN+rVV10": [9.9, 10.5, 10.8], "optB88-vdW": [10.1, 10.6, 10.9], "RPBE": [10.2, 10.7, 11.0], "range": [0.3, 0.3, 0.2], "range_without_RPBE": [0.2, 0.2, 0.1]}}, "backward": {"rev-vdW-DF2_zero_point_change_to_the_top_eV": 0.03, "rev-vdW-DF2_prefactor_over_the_top_at_300_°C_per_s": "4.8e+11", "log10_rate_constant_per_s": {"rev-vdW-DF2": [9.0, 9.4, 9.7], "r²SCAN+rVV10": [8.3, 8.9, 9.3], "optB88-vdW": [9.0, 9.5, 9.8], "RPBE": [6.4, 7.3, 7.9], "range": [2.6, 2.2, 1.9], "range_without_RPBE": [0.7, 0.6, 0.5]}}}, "in_rev-vdW-DF2": {"apart": {"Hf(CpH)(NH2)Cl2*": "Hf to 4 Hf and 1 N; C to 1 Hf; Cl to 1 Hf (×2); N to 1 Hf", "Hf(CpH)(NH2)Cl*": "Hf to 4 Hf and 1 N; C to 1 Hf; Cl to 1 Hf; N to 1 Hf", "Cl*": "Cl to 1 Hf"}, "along_the_path": {"before": {"eV_against_the_top_on_the_structures_mesh": -0.29, "parting_Hf1–Cl13_Å": 2.64, "bonded": "Hf to 4 Hf and 1 N; C to 1 Hf; Cl to 1 Hf (×2); N to 1 Hf"}, "top": {"eV_against_the_top_on_the_structures_mesh": 0.0, "parting_Hf1–Cl13_Å": 3.4, "bonded": "Hf to 4 Hf and 1 N; C to 1 Hf; Cl to 2 Hf; Cl to 1 Hf; N to 1 Hf"}, "after": {"eV_against_the_top_on_the_structures_mesh": -0.27, "parting_Hf1–Cl13_Å": 5.05, "bonded": "Hf to 4 Hf and 1 N; C to 1 Hf (×2); Cl to 1 Hf (×2); N to 1 Hf"}}, "at_the_top": {"bonds_to_the_slab_Å": {"Hf1–N(s)": [2.2], "Hf1–Hf(s)": [3.16, 3.17, 3.25, 3.26], "C11–Hf(s)": [2.5], "Cl13–Hf(s)": [2.71, 2.88], "Cl14–Hf(s)": [2.63], "N15–Hf(s)": [2.21]}, "own_bonds_Å": {"Hf1–C2": 2.32, "Hf1–C4": 2.45, "C2–C4": 1.42, "Hf1–C6": 2.51, "C4–C6": 1.41, "C6–C8": 1.53, "Hf1–C11": 2.38, "C2–C11": 1.51, "C8–C11": 1.54, "Hf1–Cl14": 2.54, "Hf1–N15": 2.24}, "bader_charge_e": -1.24, "bader_charges_e": {"Hf1": 1.86, "C2": -0.27, "C4": -0.15, "C6": -0.22, "C8": 0.06, "C11": -0.48, "Cl13": -0.73, "Cl14": -0.72, "N15": -1.3}, "work_function_eV": {"clean": 2.87, "with_it": 3.52}, "d_band_centre_of_the_bonded_atoms_when_clean_eV": 1.44, "largest_move_of_a_slab_atom_Å": 0.17, "wavenumbers_cm-1": "48i 56 70 84 105 122 132 134 143 176 184 207 217 259 288 349 396 423 449 510 550 620 672 679 706 734 790 848 881 893 945 958 1018 1036 1056 1105 1122 1232 1259 1359 1411 1452 1498 2790 2900 2912 3084 3105 3126 3354 3433", "structure_Å": "Hf1 0.00 0.00 2.23; C2 -1.97 -0.88 3.07; H3 -2.95 -0.57 2.73; C4 -1.31 -0.45 4.25; H5 -1.58 0.43 4.82; C6 -0.13 -1.20 4.43; H7 0.55 -1.06 5.27; C8 -0.31 -2.53 3.69; H9 -0.82 -3.28 4.33; H10 0.64 -3.00 3.37; C11 -1.18 -2.05 2.52; H12 -1.82 -2.84 2.09; Cl13 -2.40 2.41 2.30; Cl14 1.23 2.19 2.59; N15 2.02 -0.96 2.22; H16 2.68 -0.31 2.66; H17 2.07 -1.83 2.75; Hf(s) -1.99 1.04 0.01; Hf(s) 1.12 2.03 -0.04; Hf(s) 2.14 -1.06 0.01; Hf(s) -0.94 -2.08 0.03; N(s) 0.10 -0.03 0.04; Hf(s) -2.94 3.98 -0.05"}}, "run_times": ["a search for a fragment's poses with the learned potential PET-MAD (97 atoms): 912 s on 16 vCPUs (Intel Xeon).", "a search for a step's saddles with the learned potential PET-MAD (97 atoms): 992 s on 16 vCPUs (Intel Xeon).", "rev-vdW-DF2 search for a saddle and its ends in our DFT code, with the learned potential PET-MAD choosing the steps, 2 runs (97 atoms): 671 to 1,610 s each on 16 vCPUs (AMD EPYC, Intel Xeon).", "rev-vdW-DF2 relaxation of a slab in our DFT code (80 atoms): 41 s on 16 vCPUs (AMD EPYC).", "rev-vdW-DF2 single point on a slab in our DFT code, with a search for lower electronic states, 3 runs (80 to 97 atoms): 50 to 965 s each on 16 vCPUs (AMD EPYC, Intel Xeon).", "r²SCAN+rVV10 single point on a slab in our DFT code, with a search for lower electronic states, 2 runs (80 to 97 atoms): 185 to 226 s each on 16 vCPUs (AMD EPYC).", "optB88-vdW single point on a slab in our DFT code, with a search for lower electronic states, 2 runs (80 to 97 atoms): 68 to 191 s each on 16 vCPUs (AMD EPYC, Intel Xeon).", "RPBE single point on a slab in our DFT code, with a search for lower electronic states, 2 runs (80 to 97 atoms): 60 to 97 s each on 16 vCPUs (AMD EPYC).", "searches for saddles and their ends with a learned potential, and not DFT (97 atoms): 22 s on one shared H100.", "rev-vdW-DF2 force constants of an adsorbate by finite differences in our DFT code, 3 runs (97 atoms): 662 to 3,836 s each on 16 vCPUs (AMD EPYC, Intel Xeon)."]}